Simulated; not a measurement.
{"formula": "C11H8Cl2N2OS", "space_group": "P-1", "property": "band gap", "method": {"name": "HSE06, without phonons or spin–orbit coupling, but for the values that name the coupling", "program": "dft", "known_error": "In our tests on crystals of molecules or rare-gas atoms, HSE06's gap was 2 to 4.6 eV narrower than our G₀W₀'s and 3.8 narrower than one measured band gap, though 0.3 above one edge of absorption."}, "notes": ["Coordinates of k are in the reciprocal axes of the conventional cell."], "values": {"band_gap_eV": 4.36, "gap_type": "indirect, but nearly direct", "valence_top_at": "zone-boundary point k = (0.5, 0, 0)", "conduction_bottom_at": "zone-boundary point k = (0, 0, 0.5)", "least_direct_gap_eV": 4.38, "least_direct_gap_at": "zone-boundary point k = (0, 0, 0.5)", "band_gap_with_spin_orbit_eV": 4.36}, "structure": {"cell": {"a": 6.977, "b": 8.399, "c": 10.275, "alpha": 95.83, "beta": 106.83, "gamma": 96.28}, "sites": [["C", "2i", 0.0024, 0.4068, 0.2191], ["C", "2i", 0.1285, 0.4784, 0.3624], ["C", "2i", 0.137, 0.3769, 0.1293], ["C", "2i", 0.1784, 0.6454, 0.4037], ["C", "2i", 0.209, 0.3814, 0.4619], ["C", "2i", 0.2291, 0.1735, 0.9856], ["C", "2i", 0.2995, 0.7129, 0.5346], ["C", "2i", 0.3256, 0.0093, 0.8437], ["C", "2i", 0.3292, 0.4449, 0.594], ["C", "2i", 0.3746, 0.6114, 0.6295], ["C", "2i", 0.4643, 0.1409, 0.8557], ["H", "2i", 0.0055, 0.1337, 0.0774], ["H", "2i", 0.0907, 0.7052, 0.7793], ["H", "2i", 0.0975, 0.5091, 0.827], ["H", "2i", 0.3137, 0.8949, 0.7813], ["H", "2i", 0.3339, 0.8432, 0.5597], ["H", "2i", 0.3882, 0.3649, 0.6672], ["H", "2i", 0.4159, 0.8445, 0.191], ["H", "2i", 0.47, 0.6613, 0.7321], ["O", "2i", 0.2599, 0.4848, 0.1154], ["N", "2i", 0.1157, 0.2219, 0.0675], ["N", "2i", 0.1919, 0.0268, 0.9173], ["S", "2i", 0.4281, 0.2979, 0.963], ["Cl", "2i", 0.0836, 0.7776, 0.2903], ["Cl", "2i", 0.1614, 0.1722, 0.4196]], "relaxed_in": "r²SCAN+rVV10", "starting_structure": "a measured one from the Crystallography Open Database"}, "ground_state": {"method": "r²SCAN+rVV10", "program": "dft", "energy_above_hull_meV_per_atom": 301, "band_gap_eV": 3.55, "magnetic_order": "none"}, "notes_on_the_results": {"notes": ["Spin–orbit coupling doesn't change the gap in r²SCAN on this structure, and so is taken not to change HSE06's."]}, "run_times": {"this_property": ["HSE06 single point with band energies (50 atoms, 12 k-points, bands at 7 k-points): 20 s on 16 vCPUs (AMD EPYC).", "r²SCAN single point, 2 runs (50 atoms): 8 s (24 k-points) and 12 s (84 k-points) on 16 vCPUs.", "r²SCAN single point with band energies, 2 runs (50 atoms, 24 k-points): 10 s (bands at 53 k-points) and 17 s (bands at 30 k-points) on 16 vCPUs.", "r²SCAN+SOC single point with band energies (50 atoms, 24 k-points, with a search for the band edges over many further k-points): 25 s on 16 vCPUs (AMD EPYC).", "Together these used 25 vCPU-minutes.", "Of these, the runs added for a study of the band edges with spin–orbit coupling (methods run: r²SCAN, r²SCAN+SOC) used 19 vCPU-minutes.", "A calculation may also rest on runs that weren't added for it."]}}